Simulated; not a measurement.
{"formula": "CsFeS2", "space_group": "Immm", "property": "altermagnetism and spin splitting", "method": {"name": "r²SCAN+rVV10", "program": "dft", "known_error": "Its classing of a given order agreed with a second analysis for all 137 antiferromagnets in our tests, so it is as sure as the calculated order and structure."}, "notes": ["These values belong to the calculated collinear order, which may well not be the real one, and another order would have others.", "The remaining notes are on the crystal's structure and ground state.", "Without a U, the gap in r²SCAN+rVV10 of a compound with moments on an open d shell can be several times too narrow.", "r²SCAN+rVV10 can choose the wrong magnetic order, or give one to a crystal that really has none."], "values": {"is_altermagnet": false, "largest_spin_moment_within_a_sphere_μB": 3.24}, "structure": {"cell": {"a": 5.436, "b": 7.103, "c": 11.737}, "sites": [["Cs", "4i", 0, 0, 0.3305], ["Fe", "4e", 0.2486, 0, 0], ["S", "4g", 0, 0.2485, 0], ["S", "4j", 0.5, 0, 0.1504]], "relaxed_in": "r²SCAN+rVV10", "starting_structure": "a measured one from the Crystallography Open Database"}, "ground_state": {"method": "r²SCAN+rVV10", "program": "dft", "energy_above_hull_meV_per_atom": 0, "magnetic_order": "antiferromagnetic"}, "notes_on_the_results": {"notes": ["In the calculated order, spins are opposed in all of the Fe–Fe pairs at 2.70 Å and in all at 2.73 Å. The real crystal's pattern can be another.", "It isn't an altermagnet, since an inversion takes one spin's atoms to the other's, which makes the two spins' bands the same at every k-point. None of the orders that were searched is one."]}}